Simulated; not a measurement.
{"material": "amorphous Hf₃₇La₃₁Al₂₅Si₇ oxide", "nominal_atomic_percent": {"Al": 9.19, "Hf": 13.6, "La": 11.4, "O": 63.24, "Si": 2.57}, "how_its_cells_were_made": "The learned potential PET-MAD-S 1.6 cooled 6 melts of about 99 atoms (starting temperature 4400 to 4500 K) at 96 to 99 K/ps, with its pressure corrected to DFT's, to 45% of their starting temperature, and then to 300 K in a few ps. VASP, in r²SCAN+rVV10 without spin, then relaxed each glass's atoms and volume at 0 K. Springs kept the hot anions from pairing. So fast a quench leaves more disorder than a real glass has, and the composition may really crystallise or unmix.", "cell": "Number 1 of 6. One cell's values scatter about the glass's.", "atoms_in_the_cell": {"Al": 9, "Hf": 13, "La": 11, "O": 62, "Si": 3}, "structure": {"method": "A learned potential's quench, last relaxed in r²SCAN+rVV10 by our DFT code.", "cubic_cell_side_angstrom": 11.026, "positions_angstrom": {"Al": [[0.12, 6.43, 7.08], [5.07, 9.01, 1.87], [4.24, 0.04, 8.87], [6.58, 0.85, 2.33], [6.68, 8.46, 6.32], [4.35, 0.37, 0.98], [2.87, 5.99, 5.6], [4.63, 2.75, 10.44], [3.45, 7.75, 10.97]], "Hf": [[0.74, 9.77, 9.5], [9.61, 0.67, 0.86], [4.36, 2.99, 6.91], [3.61, 9.09, 4.85], [1.41, 2.78, 1.14], [1.83, 9.68, 1.51], [5.78, 5.57, 5.35], [8.87, 6.01, 4.46], [0.56, 6.62, 11.02], [9.98, 8.95, 6.17], [0.58, 7.38, 3.72], [6.19, 0.54, 5.8], [9.1, 6.85, 9.3]], "La": [[8.47, 3.65, 6.95], [9.56, 1.11, 4.05], [1.83, 4.24, 9.0], [3.22, 1.4, 3.81], [0.71, 3.89, 4.89], [5.78, 5.35, 9.33], [8.2, 4.01, 0.56], [3.47, 5.2, 1.95], [8.83, 8.5, 1.25], [8.07, 10.98, 8.73], [1.2, 0.62, 6.77]], "O": [[5.71, 9.96, 8.97], [5.95, 4.44, 7.1], [7.61, 1.4, 6.9], [6.11, 7.57, 7.75], [2.98, 10.73, 5.62], [9.27, 2.17, 10.21], [3.92, 4.57, 5.48], [5.45, 5.73, 3.31], [0.95, 2.29, 10.16], [10.02, 5.38, 6.12], [0.41, 7.83, 1.7], [4.41, 9.86, 3.28], [0.41, 10.61, 0.4], [9.56, 7.4, 7.45], [2.41, 2.76, 6.97], [0.66, 7.65, 5.78], [9.63, 7.98, 4.3], [6.28, 3.3, 10.48], [7.06, 0.53, 4.02], [4.16, 3.62, 8.9], [1.71, 5.54, 6.85], [10.6, 0.46, 8.88], [2.56, 10.56, 8.83], [0.17, 6.07, 8.95], [1.85, 9.09, 3.5], [2.21, 3.4, 2.89], [4.46, 1.02, 10.35], [6.01, 10.49, 1.34], [10.68, 2.98, 8.02], [8.09, 5.11, 9.12], [8.01, 9.52, 6.78], [2.69, 6.14, 10.67], [10.27, 10.81, 5.74], [2.15, 6.11, 3.99], [8.02, 5.92, 2.54], [9.64, 3.05, 5.06], [10.36, 8.31, 10.15], [8.0, 1.72, 1.69], [3.89, 7.54, 1.67], [6.5, 7.94, 2.06], [1.02, 1.6, 4.65], [1.84, 8.47, 10.71], [7.12, 7.15, 5.26], [6.11, 5.56, 0.8], [7.47, 8.05, 9.84], [8.57, 10.4, 10.81], [4.87, 1.08, 7.59], [4.86, 7.65, 9.96], [5.05, 2.05, 5.22], [5.48, 9.63, 5.79], [3.3, 3.36, 0.36], [2.54, 0.65, 1.62], [10.59, 5.62, 3.5], [10.72, 2.08, 1.88], [0.31, 9.36, 7.65], [9.54, 6.16, 0.18], [4.12, 7.22, 5.64], [3.76, 9.69, 0.63], [7.47, 4.63, 4.96], [0.83, 4.66, 0.62], [9.51, 10.39, 2.33], [5.01, 1.65, 2.08]], "Si": [[10.62, 2.04, 9.31], [6.02, 8.39, 9.16], [6.48, 6.31, 2.18]]}}, "density": {"method": "The volume that VASP's r²SCAN+rVV10 gave after the learned potential's quench.", "known_error": "It was 4% from the measured density (root mean square) in 45 oxide glasses and dense films.", "g_per_cm3": 6.4}, "thermal_conductivity": {"method": "Calculated by the harmonic theory of Allen and Feldman, in r²SCAN+rVV10 without spin, by our plane-wave PAW DFT code. That relaxed the cell's atoms again at its volume, to 0.003 eV/Å, and found its force constants by perturbation theory, at 500 eV and Γ. They were interpolated to 4×4×4 wavevectors, with the long-ranged forces of the Born charges. A mode's diffusivity sums its couplings to the others by the heat flux, and we gave that sum's delta function a Gaussian's standard deviation of 1.1 meV, which is four spacings of the lower half of the modes. The modes have Bose–Einstein statistics, and the structure is frozen at every temperature. Anharmonicity, the long free paths of sound waves, any electrons' heat and a film's interfaces are left out.", "known_error": "It usually reads low, and it failed its check on films. For about 55 bulk oxide glasses at room temperature, it gave a median 0.8 of the measured value, and 0.65 to 1.1 for eight in ten. About a quarter of those were measured as diffusivities, which we multiplied by our own heat capacities. For 19 oxide and nitride films the median was 0.8 too, but that range was 0.5 to 1.6, and it predicted the changes between one laboratory's films no better than assuming none. In–Zn and In–Ga–Zn oxides read 0.45 to 0.75, and no oxide of Hf or Zr could be checked. Other temperatures are nearly unchecked, and the cold values can be much lower still, as Si₃N₄'s was at 100 K.", "at_300_k_w_per_m_k": 0.718, "along_x_y_and_z_at_300_k_w_per_m_k": [0.737, 0.705, 0.713], "by_temperature_w_per_m_k": {"100 K": 0.355, "150 K": 0.491, "200 K": 0.593, "250 K": 0.666, "300 K": 0.718, "400 K": 0.783, "500 K": 0.82, "600 K": 0.842}}, "dielectric_response": {"method": "Perturbation theory in r²SCAN+rVV10 by our DFT code, on a shifted 2×2×2 mesh, with the ions' part from the harmonic modes at Γ. One soft mode can dominate that part in a cell.", "known_error": "These weren't themselves checked against measurements. In 356 oxide cells both constants were a median 2% above those of a method in VASP, whose static constant erred by about 25% against measured oxides. That one was 1.6 to 1.8 times too high for five of nine films with much La or Zr, and only 0.4 to 0.6 of the four highest measured constants, those of Nb₂O₅, SrTa₂O₆, LaLuO₃ and a bismuth borate.", "electronic_dielectric_constant": 3.7, "static_dielectric_constant": 17.5, "mean_born_charges_e": {"Al": 2.87, "Hf": 4.71, "La": 4.1, "O": -2.29, "Si": 3.2}}, "run_times": ["r²SCAN+rVV10 relaxation, perturbation theory with a field and Allen–Feldman sums in our DFT code (98 atoms): 751 s on 16 vCPUs (AMD EPYC)."]}